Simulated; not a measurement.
{"formula": "Ca6RhPd", "space_group": "C2/m", "property": "magnetic ground state among collinear orders", "method": {"name": "r²SCAN+rVV10", "program": "dft", "known_error": "On metals with no moment on V to Ni or in an f shell in our tests, it told rightly whether a magnet has a net moment or is an antiferromagnet in 4 of 7, gave moments to 7 of 18 that have no magnetic order, and made weak magnets' moments several times too large. Its competing phases and elements may have used any of our builds. Put on one zero, their energies agreed within 0.13 meV per atom in nine of ten, but about one magnetic run in fifty ended in another state."}, "notes": ["The moments are spins alone, and a site's is that within a sphere whose radius is about 0.4 of its atom's shortest bond.", "This is the lowest state found from two collinear starts."], "caution": "Some of these results are doubtful; see the notes after them.", "structure": {"cell": {"a": 6.948, "b": 11.719, "c": 6.946, "beta": 107.53}, "sites": [["Ca", "4i", 0.2479, 0, 0.7553], ["Ca", "8j", 0.2424, 0.1629, 0.2447], ["Rh", "2a", 0, 0, 0], ["Pd", "2d", 0, 0.5, 0.5]], "relaxed_in": "r²SCAN+rVV10", "starting_structure": "a calculated one from the Alexandria database"}, "values": {"magnetic_order": "ferromagnetic", "kind_of_order_is_decided_in_this_method": false, "net_moment_μB_per_formula_unit": 0.17, "magnetisation_T": 0.007, "site_moments_μB": {"Rh": 0.06}, "spin_polarisation_at_fermi_level_percent": -2}, "ground_state": {"method": "r²SCAN+rVV10", "program": "dft", "energy_above_hull_meV_per_atom": 68}, "notes_on_the_results": {"notes": ["The polarisation is averaged over about 0.1 eV, and is negative since it favours the minority spin.", "The magnetic order is undecided, since no order with opposed spins was tried. The values are for parallel spins. DFT often gives a metal weak moments that the real one lacks, so this one's may not be real."]}}